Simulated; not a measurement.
{"formula": "La2Rh3Cu7", "space_group": "P2/m", "property": "electric field gradients and quadrupole couplings", "method": {"name": "r²SCAN", "program": "dft", "known_error": "In our tests on 74 crystals, 83 quadrupole couplings of various elements lay typically 10% from the measured ones, and within 25% four times in five, though small ones can be far off."}, "notes": ["The gradients are for atoms at rest. Vzz is the tensor's principal value of largest size. A coupling is the size of eQVzz/h, for the isotope's tabulated quadrupole moment Q (Stone, IAEA, INDC(NDS)-0833, 2021). A site's number counts its element's sites in the structure's order."], "caution": "Some of these results are doubtful; see the notes after them.", "structure": {"cell": {"a": 5.088, "b": 4.03, "c": 9.281, "beta": 92.09}, "sites": [["La", "2m", 0.2414, 0, 0.2429], ["Rh", "1b", 0, 0.5, 0], ["Rh", "2n", 0.2585, 0.5, 0.7441], ["Cu", "1e", 0.5, 0.5, 0], ["Cu", "1f", 0, 0.5, 0.5], ["Cu", "1h", 0.5, 0.5, 0.5], ["Cu", "2m", 0.252, 0, 0.574], ["Cu", "2m", 0.2633, 0, 0.9166]], "relaxed_in": "r²SCAN", "starting_structure": "a guess, made by putting other elements into another crystal's structure, and relaxing or resizing it with learned potentials"}, "values": {"sites": {"La": {"Vzz_1e21_V_per_m2": 7.53, "asymmetry": 0.92, "isotope": "139La", "quadrupole_coupling_size_MHz": 37.5, "highest_NQR_line_MHz": 7.31}, "Rh1": {"Vzz_1e21_V_per_m2": -10.2, "asymmetry": 0.63}, "Rh2": {"Vzz_1e21_V_per_m2": -10.0, "asymmetry": 0.74}, "Cu1": {"Vzz_1e21_V_per_m2": -6.07, "asymmetry": 0.4, "Vzz_axis": "at 55° to its shortest bond (to Cu)", "isotope": "63Cu", "quadrupole_coupling_size_MHz": 32.3, "highest_NQR_line_MHz": 16.6}, "Cu2": {"Vzz_1e21_V_per_m2": -5.27, "asymmetry": 0.79, "Vzz_axis": "at 55° to its shortest bond (to Cu)", "isotope": "63Cu", "quadrupole_coupling_size_MHz": 28.1, "highest_NQR_line_MHz": 15.4}, "Cu3": {"Vzz_1e21_V_per_m2": -6.13, "asymmetry": 0.66, "Vzz_axis": "at 55° to its shortest bond (to Cu)", "isotope": "63Cu", "quadrupole_coupling_size_MHz": 32.6, "highest_NQR_line_MHz": 17.5}, "Cu4": {"Vzz_1e21_V_per_m2": -5.93, "asymmetry": 0.1, "Vzz_axis": "along b", "isotope": "63Cu", "quadrupole_coupling_size_MHz": 31.5, "highest_NQR_line_MHz": 15.8}, "Cu5": {"Vzz_1e21_V_per_m2": -5.89, "asymmetry": 0.44, "Vzz_axis": "along b", "isotope": "63Cu", "quadrupole_coupling_size_MHz": 31.4, "highest_NQR_line_MHz": 16.2}}}, "ground_state": {"method": "r²SCAN", "program": "dft", "energy_above_hull_meV_per_atom": 2, "magnetic_order": "none"}, "notes_on_the_results": {"notes": ["By Löwdin's projections, Cu1's d orbitals hold 9.72 electrons, and dxy + dx²−y² − (dxz + dyz)/2 − dz² is +0.03, with z along the axis of Vzz; Cu3's d orbitals hold 9.75 electrons, and dxy + dx²−y² − (dxz + dyz)/2 − dz² is +0.02, with z along the axis of Vzz; Cu4's d orbitals hold 9.74 electrons, and dxy + dx²−y² − (dxz + dyz)/2 − dz² is +0.02, with z along the axis of Vzz. These counts move charge from anions to cations, so they compare only between sites with like neighbours, and to about 0.03 electron. A positive imbalance makes Vzz more positive, but uneven p orbitals, which aren't counted, often outweigh it.", "At La, Rh1 and Rh2, a coarser mesh of k-points may change the gradient by up to a quarter, or by 0.04 × 10²¹ V/m² where it is small.", "Where the asymmetry is near 1, Vzz's sign and axis say little."]}, "run_times": {"this_property": ["r²SCAN single point with electric field gradients, 2 runs (12 atoms): 25 s (448 k-points) and 42 s (990 k-points) on 16 vCPUs (AMD EPYC).", "r²SCAN single point (12 atoms, 448 k-points): 37 s on 16 vCPUs (AMD EPYC).", "Together these used 28 vCPU-minutes."]}}